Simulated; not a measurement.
{"formula": "Sr2LaNbN4", "space_group": "Pmn2_1", "property": "spin–orbit splittings at the band edges", "method": {"name": "r²SCAN with spin–orbit coupling", "program": "dft", "known_error": "In our tests on 11 semiconductors with no atom heavier than tellurium, r²SCAN's split-off energies were typically 5% under the measured ones (in Carrier and Wei, arXiv:cond-mat/0403409), while its gaps are usually too narrow, and its spin splittings have had only one test against measurement (Sakano et al., arXiv:1205.3005)."}, "notes": ["The bands, and so the gap, were made self-consistent with spin–orbit coupling, with no atom moved.", "Coordinates of k are in the reciprocal axes of the conventional cell.", "The remaining notes are on the crystal's structure and ground state.", "The gap in r²SCAN is typically 20 to 30% too narrow, by our tests."], "structure": {"cell": {"a": 7.767, "b": 7.113, "c": 5.64}, "sites": [["Sr", "4b", 0.2448, 0.1664, 0], ["La", "2a", 0, 0.3614, 0.494], ["Nb", "2a", 0, 0.6736, 0.9693], ["N", "2a", 0, 0.4047, 0.0546], ["N", "2a", 0, 0.6668, 0.6284], ["N", "4b", 0.2191, 0.8053, 0.0438]], "relaxed_in": "r²SCAN", "starting_structure": "a calculated one from the Alexandria database"}, "values": {"r²SCAN_gap_without_the_coupling_eV": 2.09, "r²SCAN_gap_with_the_coupling_eV": 2.08, "valence_top_at": "near k = (0.04, 0, 0)", "conduction_bottom_at": "zone-boundary point k = (0, 0.5, 0)", "valence_spin_splitting_meV": 14, "valence_spin_splitting_coefficient_α_eV_Å": 0.2, "conduction_spin_splitting_meV": 0, "conduction_spin_splitting_coefficient_α_eV_Å": "under 0.05"}, "ground_state": {"method": "r²SCAN", "program": "dft", "energy_above_hull_meV_per_atom": 21, "magnetic_order": "none"}, "notes_on_the_results": {"notes": ["Without the coupling, neither edge is a threefold level that lies clear of the other bands, so no split-off energy is given.", "Spins at the valence edge: the band's two branches lie 14 meV apart. The edge lies 0.034 Å⁻¹ from Γ, where time reversal makes them meet, and 3.9 meV higher than the band there. Near Γ they part by 2αk, with a linear coefficient α of 0.20 eV Å along [1 0 0] and next to nothing across it. The spins keep mostly to one axis, along [0 1 0]. Their component along it makes up 96% of their squared length, with each direction of k weighted by its splitting squared. Rashba's pattern makes up 70% of the spins' squared length, with the same weights.", "Spins at the conduction edge: the band's two branches lie within 1 meV of each other. Near the zone-boundary point k = (0, 0.5, 0) they have no splitting that is linear in k, or one with a coefficient under 0.05 eV Å. The fit gives about 0.041, which is too small to be resolved here."]}, "run_times": {"this_property": ["r²SCAN+SOC single point with band energies (16 atoms, 36 k-points, with a search for the band edges over many further k-points): 69 s on 16 vCPUs (AMD EPYC)."]}}